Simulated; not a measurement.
{"material": "amorphous Al₅₁Ti₄₀Mg₉ oxide", "family": "amorphous high-κ oxides", "design": {"base": "Al", "second": "Mg", "second_percent": 9, "third": "Ti", "third_percent": 40, "fourth": null, "fourth_percent": 0, "nitrogen": 0}, "nominal_atomic_percent": {"Al": 19.21, "Mg": 3.39, "O": 62.34, "Ti": 15.07}, "method": "One cell of this glass, which learned potentials quenched from the melt and DFT then relaxed. One cell's values scatter about the glass's. Springs kept the hot anions from pairing. So fast a quench leaves more disorder than a real glass has, and the composition may really crystallise or unmix. VASP then calculated the cells in r²SCAN+rVV10 at one k-point, without spin. A cell counts as relaxed if no force is over 0.15 eV/Å. A learned potential proposes how the ions follow a strain or a field, and directions in which it slides are pinned. That can leave one cell's modulus a fifth too high. The moduli are Voigt's averages, an upper bound. Neighbours are counted within 1.32 times the cation's usual distance to its three nearest anions, and their means are over the cations. The mean bond length averages each kind of bond's median. The formation energy is from the elements' crystals and molecules, whose runs had their own cutoff and k-meshes, with no correction. The electrons' responses are plain r²SCAN's. The spectrum is of independent electrons on a finer mesh, with the empty bands raised by HSE06's shift. Tauc's line is fitted where α is 30,000 to 200,000 per cm, and no gap is given where it ends well below the cells' lowest transitions. The index is at 633 nm, from ε∞ in a finite field, with that spectrum's dispersion.", "check_against_measurements": {"summary": "Against measurements on dense films and bulk glasses of oxides and oxynitrides, this method's mean error, and its root-mean-square error in a change, were: density 1% low and 5% (45 cases); Young's modulus 18% low and 21% (29 cases); index 1% high and 3% (34 cases); dielectric constant κ 3% low and 37% (76 cases); Tauc gap 13% low and 23% (31 cases, and 1 with no value). Over amorphous materials of all sorts, they were 1% high and 2% for 50 bond lengths, and 1% high and 13% for 53 coordination numbers. No formation energy or thermal conductivity was compared.", "properties": {"density": {"bar": "met", "least_change_taken_as_resolved": "12%"}, "Young's modulus": {"bar": "missed, with an error in a change of 21% (23% among films), against a bar of 11% and 64% for predicting no change", "least_change_taken_as_resolved": "26%"}, "refractive index": {"bar": "missed, with an error in a change of 4.1% among films, against a bar of 3.5% and 19% for predicting no change", "least_change_taken_as_resolved": "7%"}, "dielectric constant κ": {"bar": "missed, with an error in a change of 37% (45% among films), against a bar of 15% and 90% for predicting no change", "least_change_taken_as_resolved": "57%"}, "Tauc gap": {"bar": "missed, with an error in a change of 23%, against a bar of 9% and 39% for predicting no change", "least_change_taken_as_resolved": "26%"}, "mean bond length": {"bar": "missed, with an error in a change of 2.7% among films, against a bar of 2% and 22% for predicting no change", "least_change_taken_as_resolved": "4%"}, "mean coordination number": {"bar": "missed, with an error in a change of 13% (15% among films), against a bar of 10% and 69% for predicting no change", "least_change_taken_as_resolved": "17%"}}}, "atoms_in_the_cell": {"Al": 20, "Mg": 3, "O": 63, "Ti": 15}, "density_g_per_cm3": 3.449, "youngs_modulus_gpa": 115.563, "mean_coordination": 4.947, "mean_bond_length_angstrom": 1.883, "formation_energy_ev_per_atom": -3.227, "static_dielectric_constant": 14.134, "refractive_index": 1.97, "tauc_gap_ev": 4.221, "bulk_modulus_gpa": 98.814, "shear_modulus_gpa": 44.274, "electronic_dielectric_constant": 3.734, "hse06_gap_between_levels_at_gamma_ev": 3.644, "failures": [], "structure_from_the_learned_potential": {"cubic_cell_side_angstrom": 10.414, "positions_angstrom": {"Al": [[10.093, 5.389, 4.502], [9.773, 6.855, 1.781], [9.358, 2.076, 6.395], [9.105, 9.101, 0.202], [6.605, 0.436, 1.033], [1.421, 6.753, 6.756], [1.414, 4.18, 7.117], [6.153, 2.653, 6.687], [3.654, 0.129, 0.074], [9.81, 8.234, 4.549], [4.534, 9.272, 2.728], [0.608, 2.569, 4.381], [4.251, 6.606, 4.501], [4.828, 0.063, 5.141], [7.365, 6.431, 5.606], [10.076, 4.268, 9.99], [7.595, 4.5, 7.944], [1.171, 4.463, 1.966], [7.432, 9.246, 3.774], [2.475, 0.998, 3.064]], "Mg": [[4.606, 5.513, 7.154], [1.63, 8.947, 1.857], [2.609, 3.426, 9.482]], "O": [[0.756, 4.058, 8.726], [2.234, 0.389, 1.343], [4.609, 1.9, 5.791], [4.943, 10.413, 1.29], [3.885, 4.629, 4.731], [0.478, 5.36, 6.021], [2.92, 6.808, 10.017], [0.91, 1.048, 9.407], [5.092, 7.151, 8.3], [8.21, 7.533, 2.123], [8.007, 6.066, 7.219], [2.635, 5.502, 7.384], [5.584, 3.342, 2.725], [8.279, 4.527, 9.571], [3.558, 10.175, 6.293], [3.432, 8.226, 1.802], [2.245, 8.277, 7.489], [4.187, 0.48, 3.561], [1.285, 0.3, 6.839], [4.939, 6.238, 2.837], [8.087, 7.914, 4.98], [1.4, 3.264, 0.713], [8.307, 7.405, 9.876], [8.977, 0.443, 6.838], [10.313, 6.851, 3.516], [0.492, 8.179, 5.853], [6.49, 2.201, 0.509], [1.804, 9.689, 3.803], [8.108, 3.101, 7.022], [8.294, 2.773, 2.522], [2.78, 2.879, 7.559], [7.385, 0.356, 2.626], [10.215, 5.292, 1.072], [3.266, 2.671, 2.497], [7.284, 4.966, 1.83], [5.878, 4.105, 7.689], [4.09, 4.469, 0.406], [6.566, 10.118, 5.157], [6.336, 1.092, 7.531], [6.387, 3.247, 4.988], [9.335, 1.935, 4.614], [9.83, 9.231, 8.92], [2.318, 5.729, 2.141], [9.249, 9.709, 3.797], [8.273, 5.221, 4.527], [2.466, 9.505, 9.611], [0.633, 1.602, 2.821], [6.138, 8.513, 2.839], [3.793, 1.879, 10.154], [5.643, 6.353, 5.588], [9.636, 0.275, 1.156], [0.185, 6.75, 8.187], [4.237, 8.585, 4.464], [9.434, 2.716, 0.286], [7.339, 8.614, 7.787], [7.379, 9.666, 0.008], [5.709, 7.071, 0.416], [0.066, 8.234, 1.019], [0.474, 4.131, 3.562], [2.636, 7.012, 5.242], [4.849, 9.356, 9.411], [2.338, 2.035, 4.639], [0.57, 2.802, 6.218]], "Ti": [[3.492, 7.99, 8.828], [9.04, 7.474, 8.254], [7.348, 10.228, 6.905], [0.633, 1.499, 0.673], [6.534, 6.808, 1.955], [2.642, 1.517, 6.436], [7.244, 3.864, 3.517], [9.153, 0.946, 2.947], [4.521, 2.919, 1.115], [2.409, 8.874, 5.362], [7.802, 3.45, 0.74], [4.34, 3.068, 4.182], [1.069, 9.843, 8.41], [6.293, 8.233, 9.357], [3.67, 6.404, 1.244]]}}, "structure_relaxed_by_dft": {"cubic_cell_side_angstrom": 10.403, "positions_angstrom": {"Al": [[10.079, 5.379, 4.508], [9.704, 6.87, 1.808], [9.34, 2.051, 6.397], [9.106, 9.135, 0.192], [6.588, 0.448, 1.008], [1.437, 6.734, 6.759], [1.39, 4.162, 7.115], [6.17, 2.616, 6.676], [3.636, 0.148, 0.069], [9.82, 8.236, 4.57], [4.502, 9.285, 2.71], [0.603, 2.56, 4.39], [4.249, 6.604, 4.492], [4.863, 0.025, 5.121], [7.367, 6.427, 5.621], [10.069, 4.269, 10.008], [7.577, 4.476, 7.946], [1.153, 4.482, 1.976], [7.472, 9.157, 3.668], [2.462, 1.002, 3.065]], "Mg": [[4.598, 5.5, 7.149], [1.589, 8.953, 1.882], [2.608, 3.476, 9.468]], "O": [[0.737, 4.05, 8.724], [2.221, 0.393, 1.334], [4.617, 1.883, 5.786], [4.925, 0.031, 1.287], [3.887, 4.619, 4.711], [0.482, 5.363, 6.022], [2.909, 6.807, 9.994], [0.872, 1.048, 9.369], [5.087, 7.154, 8.274], [8.171, 7.608, 2.249], [7.994, 6.041, 7.234], [2.636, 5.463, 7.385], [5.568, 3.386, 2.705], [8.264, 4.515, 9.568], [3.619, 10.134, 6.311], [3.397, 8.246, 1.784], [2.258, 8.253, 7.481], [4.18, 0.496, 3.565], [1.335, 0.285, 6.777], [4.922, 6.24, 2.823], [8.104, 7.914, 5.017], [1.382, 3.295, 0.707], [8.294, 7.395, 9.92], [9.013, 0.399, 6.816], [10.299, 6.847, 3.53], [0.518, 8.174, 5.867], [6.474, 2.205, 0.497], [1.815, 9.697, 3.81], [8.083, 3.063, 7.031], [8.25, 2.775, 2.529], [2.76, 2.857, 7.56], [7.401, 0.325, 2.578], [10.177, 5.311, 1.095], [3.256, 2.665, 2.492], [7.307, 5.005, 1.835], [5.862, 4.077, 7.667], [4.078, 4.484, 0.411], [6.596, 10.071, 5.069], [6.366, 1.011, 7.44], [6.384, 3.207, 4.973], [9.315, 1.912, 4.614], [9.829, 9.196, 8.911], [2.311, 5.738, 2.154], [9.278, 9.691, 3.772], [8.265, 5.21, 4.55], [2.47, 9.536, 9.552], [0.628, 1.602, 2.821], [6.08, 8.511, 2.807], [3.77, 1.898, 10.131], [5.644, 6.341, 5.573], [9.643, 0.286, 1.137], [0.199, 6.73, 8.195], [4.226, 8.583, 4.449], [9.418, 2.724, 0.323], [7.353, 8.574, 7.789], [7.373, 9.672, 10.392], [5.687, 7.07, 0.41], [0.032, 8.232, 1.038], [0.462, 4.121, 3.565], [2.65, 7.002, 5.257], [4.844, 9.357, 9.408], [2.334, 2.03, 4.647], [0.535, 2.811, 6.212]], "Ti": [[3.496, 8.002, 8.819], [9.036, 7.432, 8.285], [7.384, 10.139, 6.812], [0.626, 1.51, 0.659], [6.507, 6.813, 1.961], [2.712, 1.5, 6.429], [7.22, 3.88, 3.524], [9.134, 0.95, 2.955], [4.502, 2.923, 1.109], [2.422, 8.872, 5.376], [7.782, 3.461, 0.746], [4.342, 3.055, 4.167], [1.055, 9.854, 8.367], [6.285, 8.223, 9.345], [3.647, 6.417, 1.235]]}}, "run_times": ["melt and quench on the learned potential PET-MAD-S 1.6 (with VASP's single points, to correct its pressure), 6 runs (98 to 101 atoms): 6,552 to 9,661 s each on 4 vCPUs (AMD EPYC).", "r²SCAN+rVV10 relaxation in VASP, 6 runs (98 to 101 atoms): 398 to 1,717 s each on 16 vCPUs (AMD EPYC, Intel Xeon).", "r²SCAN response to a field in VASP, 4 runs (98 to 101 atoms): 1,556 to 1,748 s each on 16 vCPUs (AMD EPYC, Intel Xeon).", "r²SCAN+rVV10 force constants in VASP, 4 runs (98 to 101 atoms): 531 to 1,385 s each on 16 vCPUs (AMD EPYC, Intel Xeon).", "r²SCAN+rVV10 elastic constants in VASP, 6 runs (98 to 101 atoms): 871 to 2,352 s each on 16 vCPUs (AMD EPYC, Intel Xeon).", "HSE06 levels in VASP, 4 runs (98 to 101 atoms): 184 to 358 s each on 16 vCPUs (AMD EPYC).", "r²SCAN optical spectrum in VASP, 4 runs (98 to 101 atoms): 507 to 748 s each on 16 vCPUs (AMD EPYC)."]}